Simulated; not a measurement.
{"formula": "Nb14VW", "space_group": "P4/mmm", "property": "electric field gradients and quadrupole couplings", "method": {"name": "r²SCAN", "program": "dft", "known_error": "In our tests on 74 crystals, none a known magnet or with a U, 83 quadrupole couplings lay typically 10% from the measured ones, but small ones can be far off, and in four salts with nearly degenerate d orbitals Fe's Mössbauer splittings were mostly 1.6 to 3 times too large."}, "notes": ["Spin–orbit coupling is left out, which can move the gradients at and beside W. In our tests it moved some heavy elements' by next to nothing, and Bi's in Bi₂Se₃ by over half.", "The gradients are those of the magnetic state, whose order, uneven filling of the orbitals or slight distortion can give a site a gradient or an asymmetry that the structure's symmetry forbids. An NQR line leaves out the hyperfine field of that order, which would split it.", "The remaining notes are on the crystal's structure and ground state.", "r²SCAN can give a metal moments that are too large, or that the real one lacks, and can choose the wrong order."], "caution": "Some of these results are doubtful; see the notes after them.", "values": {"sites": null}, "structure": {"cell": {"a": 6.555, "c": 6.576}, "sites": [["Nb", "1a", 0, 0, 0], ["Nb", "1c", 0.5, 0.5, 0], ["Nb", "2e", 0, 0.5, 0.5], ["Nb", "2f", 0, 0.5, 0], ["Nb", "8r", 0.251, 0.251, 0.2538], ["V", "1b", 0, 0, 0.5], ["W", "1d", 0.5, 0.5, 0.5]], "relaxed_in": "r²SCAN", "starting_structure": "a calculated one from the Alexandria database"}, "ground_state": {"method": "r²SCAN", "program": "dft", "energy_above_hull_meV_per_atom": 19, "magnetic_order": "antiferromagnetic"}, "notes_on_the_results": {"notes": ["The gradients are for atoms at rest. Vzz is the tensor's principal value of largest size, in 10²¹ V/m², and η its asymmetry. C_Q is the size of eQVzz/h, for ⁹³Nb, which has spin 9/2 and Q = −320 mb (Stone, IAEA, INDC(NDS)-0833, 2021). A site's number counts its element's sites in the structure's order. None is given as a value, since a gradient at Nb didn't settle.", "At Nb1, Vzz = +0.35 along c and η = 0, so ⁹³Nb has C_Q = 2.71 MHz and its highest NQR line at 0.452 MHz. A coarser mesh of k-points changes it by 8%.", "At Nb2, Vzz = −0.79 along c and η = 0, so ⁹³Nb has C_Q = 6.09 MHz and its highest NQR line at 1.02 MHz. A coarser mesh of k-points changes it by 25%.", "The gradient at Nb3 didn't settle, since its Vzz of about −1.13 changes by 0.34 on a coarser mesh of k-points.", "At Nb4, Vzz = +1.68 at right angles to c and η = 0.12, so ⁹³Nb has C_Q = 13.0 MHz and its highest NQR line at 2.17 MHz. A coarser mesh of k-points changes it by 15%.", "At Nb5, Vzz = −2.48 along its bonds to Nb and W and η = 0.37, so ⁹³Nb has C_Q = 19.2 MHz and its highest NQR line at 3.16 MHz. A coarser mesh of k-points changes it by 8%.", "By Löwdin's projections, Nb2's d orbitals hold 4.36 electrons, and dxy + dx²−y² − (dxz + dyz)/2 − dz² is 0.00, with z along the axis of Vzz; Nb4's d orbitals hold 4.36 electrons, and dxy + dx²−y² − (dxz + dyz)/2 − dz² is −0.01, with z along the axis of Vzz; Nb5's d orbitals hold 4.36 electrons, and dxy + dx²−y² − (dxz + dyz)/2 − dz² is −0.01, with z along the axis of Vzz. These counts move charge from anions to cations, so they compare only between sites with like neighbours, and to about 0.03 electron. A positive imbalance makes Vzz more positive, but uneven p orbitals, which aren't counted, often outweigh it.", "Vzz at other sites: V +0.07, W +5.16.", "At another element's site that isn't called unsure, a coarser mesh of k-points may change the gradient by up to a quarter, or by 0.04 × 10²¹ V/m² where it is small."]}, "run_times": {"this_property": ["r²SCAN single point with electric field gradients, 2 runs (32 atoms, spin-polarised): 1.9 min (200 k-points) and 2.0 min (5×5×5 k-mesh) on 16 vCPUs (Intel Xeon).", "r²SCAN single point (32 atoms, 7×7×7 k-mesh, spin-polarised): 98 s on 16 vCPUs (Intel Xeon).", "Together these used 88 vCPU-minutes."]}}